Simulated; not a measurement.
{"material": "amorphous Nb₀.₉Zr₀.₁O₂.₄₅ on monolayer WSe₂", "family": "amorphous insulators on monolayer channels", "design": {"channel": "WSe2", "host": "Nb", "guest": "Zr", "share": 0.1, "nitrogen": 0}, "what": "one periodic stack of amorphous Nb₀.₉Zr₀.₁O₂.₄₅ and monolayer WSe₂, with two interfaces", "formula": "Nb30W12Zr3H8O85Se24", "method": "A stack is periodic, with one perfect trigonal prismatic sheet of 12 formula units between the two faces of a film of the insulator. The film was melted and quenched alone by the learned potential PET-MAD, with every mass set to 25 u, and four hydrogens on each face, which extra anions balance (two H₂O in an oxide). Restraints kept it within 21 Å, the anions apart, and each hydrogen on an anion near its face. That potential, with D3's dispersion, laid the sheet on the film and set the stack's height. Then r²SCAN+rVV10 relaxed its atoms for up to about eight steps at Γ, and r²SCAN at one other k-point lined up the sheet and the film's middle by the potentials at their atoms. The insulator's edges are medians over 6 cells of the glass alone, which PET-MAD quenched and r²SCAN relaxed. They are from PBE0 with 1/ε∞ of exact exchange, in one snapshot of PET-MAD's zero-point and 300 K vibrations. The sheet is cut from the 2H crystal, as r²SCAN+rVV10 relaxes that. Its edges are the free sheet's in HSE06, each moved as spin–orbit coupling moves r²SCAN's. The code is our DFT code, but for the crystal, the spin–orbit shifts and the glass's ε∞, which are VASP's.", "check_against_measurements": {"summary": "This method failed its check, against 20 barriers for holes by photoemission on MoS₂ and WS₂ of one or more layers. A change of insulator was 1.31 eV off (root mean square), where 0.5 was allowed and predicting no change gives 1.28. The values were 1.0 eV off, and the worst, one each of TiO₂ and ZnO, 2.5 eV. Three changes of channel on silica were 0.95 eV off, against 0.57. Six conduction edges by internal photoemission were from 0.4 eV too low to 1.4 eV too high. These figures are from before hydrogen was tethered to the anions in the melt. The channel's gap, which the barrier for electrons subtracts, is unchecked, as are the density, the permittivity and the bonds.", "properties": {}}, "caveats": ["The barriers rest on the dipoles of the film's faces, which the potential and the assumed amount of hydrogen set, and the standard errors leave that out. The potential feels no long-range field, and nothing keeps a film unpolarised. So a stack's barriers are for the film's middle, between faces whose own can differ by 2 eV. An insulator that is grown on a sheet may meet it quite differently, and its screening of the sheet's gap isn't included.", "A stack has a gap if r²SCAN gives it over 0.3 eV at its one k-point. The others are averaged in, and the mean is unsound if they are the majority.", "By our own rule, a cell is partly crystallised if its cations' strongest Bragg peak is over half a perfect crystal's. Glassy ones have 0.15 to 0.4 of it, and some lie between.", "The hybrid's gaps of these glasses can miss those of real films by about 2 eV either way. Silica's is 9.9 eV against a measured 8.9 (Afanas'ev and Stesmans, 2000).", "The quick quench leaves defects in some films, such as molecules of water, or silicon with under four anions."], "this_stack": {"electron_barrier_ev": -0.404, "hole_barrier_ev": 4.022, "r2scan_gap_at_one_k_point_ev": 0.927}, "mean_of_all_stacks": {"electron_barrier_ev": -0.412, "hole_barrier_ev": 4.029, "percent_with_a_gap": 100.0}, "partly_crystallised": false, "strongest_bragg_peak_of_the_cations": 0.298, "closest_pair_across_without_hydrogen": {"atoms": "Se–O", "angstrom": 2.94}, "hydrogens_on_no_anion": 0, "oxygens_with_two_or_more_hydrogens": 1, "quench_ps": 14.1, "structure_from_learned_potential": {"lattice_angstrom": [[11.424, 0.0, 0.0], [-5.712, 9.894, 0.0], [0.0, 0.0, 25.389]], "sites_fractional": [["W", 0.1667, 0.6499, 0.0669], ["Se", 0.8345, 0.3171, 0.0011], ["Se", 0.834, 0.3172, 0.1319], ["W", 0.3338, 0.9842, 0.0661], ["Se", 0.0008, 0.6498, 0.0009], ["Se", 0.0005, 0.6508, 0.132], ["W", 0.1673, 0.1506, 0.0662], ["Se", 0.833, 0.8171, 0.0014], ["Se", 0.8358, 0.818, 0.1327], ["W", 0.3347, 0.485, 0.0672], ["Se", 0.0001, 0.1506, 0.0012], ["Se", 0.002, 0.1511, 0.1321], ["W", 0.5021, 0.8172, 0.068], ["Se", 0.1677, 0.4838, 0.002], ["Se", 0.1671, 0.484, 0.1326], ["W", 0.5007, 0.3176, 0.0665], ["Se", 0.1675, 0.984, 0.0005], ["Se", 0.1661, 0.9833, 0.1308], ["W", 0.6682, 0.6514, 0.0678], ["Se", 0.3346, 0.3192, 0.0012], ["Se", 0.3336, 0.3166, 0.1319], ["W", 0.8345, 0.9838, 0.0674], ["Se", 0.5026, 0.6519, 0.0028], ["Se", 0.5009, 0.6503, 0.1335], ["W", 0.6684, 0.1502, 0.0665], ["Se", 0.3354, 0.8164, 0.0016], ["Se", 0.3333, 0.8185, 0.1318], ["W", 0.8342, 0.4839, 0.0666], ["Se", 0.5016, 0.1509, 0.001], ["Se", 0.5014, 0.1508, 0.1311], ["W", 0.0001, 0.8168, 0.0661], ["Se", 0.6672, 0.4846, 0.0017], ["Se", 0.6673, 0.4829, 0.1324], ["W", 0.0007, 0.3172, 0.067], ["Se", 0.6675, 0.9818, 0.0025], ["Se", 0.6685, 0.9852, 0.1331], ["O", 0.225, 0.4371, 0.3131], ["Nb", 0.3786, 0.5721, 0.845], ["O", 0.5087, 0.9058, 0.6914], ["O", 0.2744, 0.9421, 0.4526], ["Zr", 0.5367, 0.3161, 0.3827], ["O", 0.5045, 0.3458, 0.7744], ["O", 0.9633, 0.0326, 0.6892], ["O", 0.663, 0.219, 0.7896], ["O", 0.279, 0.7552, 0.2602], ["O", 0.2768, 0.1186, 0.8247], ["O", 0.8375, 0.6637, 0.5555], ["O", 0.0309, 0.9295, 0.413], ["Nb", 0.2925, 0.9875, 0.7881], ["O", 0.4496, 0.6527, 0.4251], ["O", 0.3368, 0.0646, 0.6333], ["Nb", 0.7505, 0.0116, 0.5409], ["O", 0.1735, 0.1782, 0.3003], ["O", 0.6629, 0.7833, 0.7231], ["Nb", 0.4337, 0.4572, 0.6582], ["O", 0.0947, 0.7671, 0.5259], ["O", 0.1349, 0.9116, 0.3123], ["O", 0.43, 0.5166, 0.7282], ["O", 0.6706, 0.089, 0.8934], ["O", 0.7127, 0.9421, 0.6125], ["Nb", 0.4924, 0.0886, 0.5864], ["O", 0.3073, 0.1619, 0.3922], ["Nb", 0.181, 0.6373, 0.7657], ["O", 0.07, 0.8921, 0.6262], ["Nb", 0.7486, 0.5727, 0.618], ["O", 0.4367, 0.0572, 0.7436], ["O", 0.9831, 0.318, 0.6641], ["O", 0.3893, 0.7134, 0.7788], ["O", 0.5108, 0.784, 0.8723], ["O", 0.3798, 0.9483, 0.8454], ["O", 0.7674, 0.0678, 0.7057], ["O", 0.9323, 0.0947, 0.3523], ["O", 0.9889, 0.2536, 0.2511], ["O", 0.189, 0.5585, 0.8271], ["O", 0.551, 0.4691, 0.593], ["O", 0.7733, 0.5201, 0.7781], ["O", 0.4803, 0.4587, 0.3609], ["Nb", 0.2688, 0.5115, 0.4808], ["O", 0.7832, 0.0283, 0.46], ["O", 0.907, 0.9487, 0.5459], ["O", 0.6291, 0.0756, 0.5455], ["O", 0.2373, 0.4267, 0.4159], ["O", 0.5679, 0.5991, 0.8213], ["O", 0.4231, 0.5128, 0.5138], ["Nb", 0.5451, 0.9466, 0.8487], ["O", 0.0558, 0.1318, 0.4562], ["O", 0.3491, 0.2799, 0.6821], ["Nb", 0.0637, 0.2627, 0.3117], ["O", 0.8891, 0.6013, 0.6688], ["O", 0.737, 0.4137, 0.3637], ["O", 0.304, 0.3916, 0.8233], ["O", 0.1401, 0.2646, 0.7371], ["Nb", 0.2635, 0.7967, 0.5049], ["Nb", 0.6139, 0.5236, 0.7644], ["O", 0.7704, 0.3153, 0.7065], ["O", 0.5646, 0.3998, 0.459], ["O", 0.198, 0.0487, 0.7328], ["Nb", 0.8291, 0.3754, 0.7861], ["O", 0.2943, 0.2417, 0.4972], ["O", 0.7464, 0.8211, 0.4077], ["Nb", 0.7853, 0.9021, 0.6699], ["Nb", 0.9939, 0.8471, 0.5599], ["O", 0.7974, 0.6228, 0.8896], ["Nb", 0.2563, 0.5829, 0.619], ["O", 0.371, 0.9856, 0.3325], ["Nb", 0.2881, 0.1044, 0.3057], ["O", 0.9666, 0.3475, 0.3528], ["Zr", 0.082, 0.1722, 0.5373], ["O", 0.9188, 0.2675, 0.7798], ["O", 0.6298, 0.5278, 0.6844], ["O", 0.536, 0.1497, 0.4121], ["O", 0.4582, 0.6554, 0.6439], ["O", 0.1684, 0.7927, 0.7781], ["O", 0.2785, 0.7666, 0.3771], ["O", 0.1371, 0.0068, 0.5221], ["O", 0.2676, 0.4269, 0.6213], ["O", 0.583, 0.9353, 0.3828], ["Nb", 0.1989, 0.7901, 0.3194], ["O", 0.0053, 0.5132, 0.7405], ["Nb", 0.8899, 0.4426, 0.3281], ["O", 0.3068, 0.6648, 0.5542], ["Nb", 0.4436, 0.9658, 0.3997], ["Nb", 0.1928, 0.0697, 0.6574], ["O", 0.3519, 0.5398, 0.9112], ["O", 0.6117, 0.9747, 0.7827], ["O", 0.4617, 0.6811, 0.313], ["Nb", 0.3756, 0.5339, 0.3598], ["O", 0.0211, 0.6261, 0.3238], ["Nb", 0.9652, 0.2069, 0.7176], ["O", 0.1456, 0.3741, 0.5214], ["Nb", 0.9052, 0.4471, 0.6564], ["Nb", 0.9024, 1.0, 0.4132], ["O", 0.1977, 0.6299, 0.4681], ["Nb", 0.5975, 0.8248, 0.442], ["Nb", 0.1902, 0.0557, 0.4472], ["O", 0.6306, 0.8208, 0.5128], ["O", 0.0749, 0.5432, 0.6178], ["O", 0.8414, 0.3776, 0.2591], ["O", 0.4963, 0.2314, 0.5523], ["Zr", 0.2979, 0.2626, 0.7701], ["O", 0.2627, 0.6503, 0.6936], ["O", 0.4463, 0.8713, 0.4659], ["O", 0.7768, 0.4159, 0.6048], ["O", 0.1498, 0.1652, 0.6092], ["Nb", 0.4662, 0.3728, 0.5178], ["O", 0.4668, 0.2457, 0.3094], ["O", 0.3599, 0.9152, 0.5627], ["O", 0.9089, 0.1723, 0.5524], ["O", 0.8571, 0.4225, 0.8585], ["O", 0.3088, 0.0732, 0.2333], ["O", 0.7987, 0.7644, 0.6377], ["O", 0.5892, 0.1382, 0.6501], ["Nb", 0.6246, 0.1086, 0.7213], ["Nb", 0.4778, 0.7435, 0.7122], ["H", 0.396, 0.1287, 0.2172], ["H", 0.8838, 0.327, 0.2452], ["H", 0.2903, 0.7892, 0.2245], ["H", 0.4222, 0.7244, 0.2927], ["H", 0.8635, 0.6902, 0.8665], ["H", 0.7121, 0.6107, 0.8764], ["H", 0.7227, 0.182, 0.8823], ["H", 0.8328, 0.4852, 0.8749]]}, "structure_after_r2scan": {"lattice_angstrom": [[11.424, 0.0, 0.0], [-5.712, 9.894, 0.0], [0.0, 0.0, 25.389]], "sites_fractional": [["W", 0.1793, 0.5948, 0.0679], ["Se", 0.847, 0.262, 0.0028], ["Se", 0.8463, 0.262, 0.134], ["W", 0.3462, 0.9295, 0.0676], ["Se", 0.0129, 0.595, 0.0021], ["Se", 0.0132, 0.5957, 0.1339], ["W", 0.1796, 0.095, 0.068], ["Se", 0.8464, 0.7637, 0.0029], ["Se", 0.8477, 0.7628, 0.1342], ["W", 0.347, 0.4306, 0.0679], ["Se", 0.0129, 0.096, 0.0026], ["Se", 0.0147, 0.0959, 0.1347], ["W", 0.5145, 0.7623, 0.0683], ["Se", 0.1783, 0.4274, 0.0027], ["Se", 0.1805, 0.4297, 0.1343], ["W", 0.5141, 0.2629, 0.0679], ["Se", 0.1797, 0.9289, 0.0017], ["Se", 0.1786, 0.9271, 0.1333], ["W", 0.6804, 0.5956, 0.0688], ["Se", 0.3468, 0.263, 0.0023], ["Se", 0.3473, 0.2633, 0.133], ["W", 0.847, 0.9299, 0.0688], ["Se", 0.5158, 0.5964, 0.0027], ["Se", 0.5134, 0.5955, 0.1344], ["W", 0.6797, 0.0951, 0.0681], ["Se", 0.3473, 0.7621, 0.0023], ["Se", 0.3463, 0.7629, 0.1331], ["W", 0.8463, 0.4288, 0.0683], ["Se", 0.5136, 0.0961, 0.002], ["Se", 0.5127, 0.0956, 0.1334], ["W", 0.0132, 0.7621, 0.0677], ["Se", 0.6801, 0.4297, 0.0023], ["Se", 0.6799, 0.4283, 0.1343], ["W", 0.0136, 0.2622, 0.0689], ["Se", 0.6803, 0.9285, 0.0026], ["Se", 0.6801, 0.9293, 0.1344], ["O", 0.2143, 0.4527, 0.3138], ["Nb", 0.3783, 0.5915, 0.8447], ["O", 0.5068, 0.9218, 0.6893], ["O", 0.2728, 0.9613, 0.4521], ["Zr", 0.5332, 0.3339, 0.3806], ["O", 0.5052, 0.3654, 0.7709], ["O", 0.962, 0.0472, 0.6899], ["O", 0.6632, 0.2343, 0.789], ["O", 0.278, 0.7733, 0.2602], ["O", 0.2789, 0.1367, 0.8246], ["O", 0.837, 0.6809, 0.5557], ["O", 0.0247, 0.9449, 0.4153], ["Nb", 0.2956, 0.0045, 0.7899], ["O", 0.4422, 0.6676, 0.4246], ["O", 0.3321, 0.0824, 0.6329], ["Nb", 0.7449, 0.0277, 0.541], ["O", 0.168, 0.193, 0.3025], ["O", 0.6591, 0.7987, 0.7224], ["Nb", 0.4319, 0.4762, 0.6568], ["O", 0.0914, 0.7877, 0.5238], ["O", 0.1315, 0.9269, 0.3171], ["O", 0.4309, 0.5363, 0.7268], ["O", 0.6884, 0.0976, 0.8932], ["O", 0.7106, 0.9564, 0.6124], ["Nb", 0.487, 0.1063, 0.5866], ["O", 0.3017, 0.1788, 0.3932], ["Nb", 0.1771, 0.6526, 0.765], ["O", 0.067, 0.91, 0.626], ["Nb", 0.7463, 0.5875, 0.6171], ["O", 0.4353, 0.0729, 0.7426], ["O", 0.9816, 0.3347, 0.6635], ["O", 0.3848, 0.7304, 0.7773], ["O", 0.5159, 0.799, 0.8684], ["O", 0.3915, 0.9743, 0.8451], ["O", 0.7667, 0.0855, 0.7048], ["O", 0.9246, 0.1071, 0.3535], ["O", 0.986, 0.2646, 0.2498], ["O", 0.1844, 0.5712, 0.825], ["O", 0.5486, 0.4873, 0.5918], ["O", 0.7721, 0.5329, 0.7764], ["O", 0.4705, 0.4728, 0.3603], ["Nb", 0.2634, 0.5269, 0.4801], ["O", 0.7779, 0.0447, 0.4611], ["O", 0.903, 0.9644, 0.5438], ["O", 0.6232, 0.0908, 0.546], ["O", 0.2291, 0.441, 0.4159], ["O", 0.5697, 0.612, 0.8212], ["O", 0.4182, 0.5305, 0.5138], ["Nb", 0.5537, 0.9653, 0.8489], ["O", 0.0506, 0.1492, 0.4567], ["O", 0.347, 0.2985, 0.6804], ["Nb", 0.0551, 0.2757, 0.3111], ["O", 0.8864, 0.6172, 0.6682], ["O", 0.73, 0.4309, 0.3588], ["O", 0.3081, 0.4105, 0.8227], ["O", 0.141, 0.2821, 0.7361], ["Nb", 0.2625, 0.8165, 0.5045], ["Nb", 0.6166, 0.5442, 0.7631], ["O", 0.7669, 0.3299, 0.7055], ["O", 0.5594, 0.4176, 0.4584], ["O", 0.1993, 0.067, 0.7327], ["Nb", 0.8292, 0.3927, 0.7861], ["O", 0.289, 0.2599, 0.4967], ["O", 0.7404, 0.8355, 0.4096], ["Nb", 0.7838, 0.9175, 0.67], ["Nb", 0.9928, 0.8664, 0.5592], ["O", 0.7656, 0.5982, 0.8896], ["Nb", 0.2516, 0.598, 0.6178], ["O", 0.3703, 0.0021, 0.3314], ["Nb", 0.2802, 0.1175, 0.3048], ["O", 0.9511, 0.358, 0.3488], ["Zr", 0.0787, 0.1907, 0.5377], ["O", 0.9193, 0.2839, 0.7786], ["O", 0.6283, 0.5466, 0.6827], ["O", 0.5311, 0.1674, 0.4119], ["O", 0.4542, 0.6712, 0.6426], ["O", 0.1698, 0.8103, 0.779], ["O", 0.2766, 0.7826, 0.3771], ["O", 0.1376, 0.0278, 0.5233], ["O", 0.2651, 0.4428, 0.6197], ["O", 0.5794, 0.9517, 0.384], ["Nb", 0.1967, 0.8052, 0.3193], ["O", 0.0011, 0.5287, 0.7387], ["Nb", 0.8831, 0.4591, 0.3229], ["O", 0.3039, 0.6844, 0.5541], ["Nb", 0.4393, 0.9841, 0.3985], ["Nb", 0.1889, 0.0877, 0.6583], ["O", 0.3461, 0.5627, 0.9101], ["O", 0.608, 0.9897, 0.7809], ["O", 0.4538, 0.6962, 0.3121], ["Nb", 0.3672, 0.5497, 0.3586], ["O", 0.0208, 0.6404, 0.3229], ["Nb", 0.9659, 0.2236, 0.7171], ["O", 0.1402, 0.3926, 0.5221], ["Nb", 0.9018, 0.4622, 0.6563], ["Nb", 0.897, 0.0147, 0.4144], ["O", 0.1949, 0.6478, 0.4688], ["Nb", 0.5905, 0.8391, 0.4422], ["Nb", 0.1867, 0.0738, 0.4475], ["O", 0.6232, 0.8364, 0.5133], ["O", 0.0708, 0.5598, 0.6173], ["O", 0.84, 0.4009, 0.2533], ["O", 0.4915, 0.2485, 0.5515], ["Zr", 0.2991, 0.2803, 0.7703], ["O", 0.2597, 0.6637, 0.6928], ["O", 0.4417, 0.8881, 0.466], ["O", 0.7725, 0.4307, 0.6043], ["O", 0.142, 0.182, 0.6102], ["Nb", 0.4619, 0.3908, 0.5171], ["O", 0.4596, 0.2578, 0.3095], ["O", 0.3557, 0.9311, 0.5634], ["O", 0.9038, 0.1872, 0.5534], ["O", 0.8555, 0.437, 0.8576], ["O", 0.2962, 0.0841, 0.2334], ["O", 0.7994, 0.7818, 0.6378], ["O", 0.5854, 0.1552, 0.6496], ["Nb", 0.6236, 0.1255, 0.721], ["Nb", 0.4736, 0.7599, 0.7113], ["H", 0.3773, 0.144, 0.2142], ["H", 0.878, 0.3487, 0.2375], ["H", 0.2872, 0.799, 0.2233], ["H", 0.4161, 0.7377, 0.2894], ["H", 0.8398, 0.6894, 0.8934], ["H", 0.6949, 0.6065, 0.8707], ["H", 0.7415, 0.1939, 0.8869], ["H", 0.82, 0.4916, 0.8745]]}, "definitions": "The barrier for holes is the channel's valence edge less the insulator's, and that for electrons is the insulator's conduction edge less the channel's. By our own rule, the glass's valence edge passes over one filled level for every 20 anions, which in oxides usually puts it 0.2 to 0.7 eV under the highest, and with nitrogen can put it further. Its conduction edge passes over up to as many empty levels that are spread over fewer than ten atoms.", "run_times": ["r²SCAN and HSE06 on the channel in our DFT code, 2 runs (3 to 12 atoms): 24 to 45 s each on 16 vCPUs (AMD EPYC, Intel Xeon).", "melt, quench and vibrations of the glass with PET-MAD, 6 runs (100 atoms): 1,898 to 2,114 s each on 4 vCPUs (AMD EPYC).", "r²SCAN relaxation of the glass in our DFT code, 6 runs (100 atoms): 199 to 458 s each on 16 vCPUs (AMD EPYC).", "levels of the glass in our DFT code, once with HSE06 and twice with dielectric-dependent PBE0, 6 runs (100 atoms): 321 to 491 s each on 16 vCPUs (AMD EPYC, Intel Xeon).", "melt and quench of the film with PET-MAD, 16 runs (126 atoms): 1,323 to 2,198 s each on 4 vCPUs (AMD EPYC, Intel Xeon).", "relaxation of the sheet on the film with PET-MAD and D3, 16 runs (162 atoms): 362 to 617 s each on 4 vCPUs (AMD EPYC).", "r²SCAN+rVV10 relaxation of the stack in our DFT code, 16 runs (162 atoms): 83 to 494 s each on 16 vCPUs (AMD EPYC, Intel Xeon)."]}